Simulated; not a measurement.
{"formula": "C14H18CdO12S2", "space_group": "P-1", "property": "Bader charges", "method": {"name": "r²SCAN+rVV10, with Bader's analysis of the density", "program": "our DFT code", "known_error": "In our tests on over 100 crystals, our DFT code's and VASP's mean charges of an element differed by 0.01 e in the median, and by about 0.3 e at most, in perchlorates, where our DFT code's match a calculation with all the electrons."}, "notes": ["Sites are numbered by element in the order of the structure's list, and are given only where an element's atoms differ by 0.05 e or more.", "A Bader charge is not an oxidation state: in a salt it's usually smaller, and in an alloy it also counts how the atoms share the space.", "Our own script averages the atoms' charges, and gives any maximum of the density on a bond between two like atoms of a non-metal or metalloid to those atoms.", "The remaining notes are on the crystal's structure and ground state.", "The gap in r²SCAN+rVV10 is typically 20 to 30% too narrow, by our tests."], "values": {"mean_charges_e": {"Cd": 1.43, "H": 0.4, "C": 0.2, "O": -1.28, "S": 2.0}, "charges_of_unlike_sites_e": {"H1": 0.64, "H2": 0.1, "H3": 0.65, "H4": 0.09, "H5": 0.09, "H6": 0.1, "H7": 0.64, "H8": 0.66, "H9": 0.63, "C1": 0.0, "C2": -0.02, "C3": -0.02, "C4": -0.02, "C5": 1.67, "C6": -0.21, "C7": -0.02, "O1": -1.26, "O2": -1.34, "O3": -1.26, "O4": -1.24, "O5": -1.25, "O6": -1.34}, "mean_basin_volumes_Å3": {"Cd": 14.6, "H": 3.4, "C": 9.5, "O": 16.8, "S": 13.3}}, "structure": {"cell": {"a": 5.673, "b": 6.899, "c": 11.709, "alpha": 94.99, "beta": 89.2, "gamma": 106.85}, "sites": [["Cd", "1a", 0, 0, 0], ["H", "2i", 0.0337, 0.6289, 0.8833], ["H", "2i", 0.0848, 0.7133, 0.2976], ["H", "2i", 0.1431, 0.2954, 0.1964], ["H", "2i", 0.1183, 0.6381, 0.5005], ["H", "2i", 0.0992, 0.1422, 0.5154], ["H", "2i", 0.1279, 0.0455, 0.7134], ["H", "2i", 0.3304, 0.4155, 0.9018], ["H", "2i", 0.3564, 0.6023, 0.7581], ["H", "2i", 0.4269, 0.646, 0.9443], ["C", "2i", 0.2625, 0.7465, 0.3397], ["C", "2i", 0.2816, 0.7023, 0.4519], ["C", "2i", 0.2759, 0.1697, 0.557], ["C", "2i", 0.2928, 0.1196, 0.6678], ["C", "2i", 0.4596, 0.2933, 0.3748], ["C", "2i", 0.4753, 0.8369, 0.2812], ["C", "2i", 0.5124, 0.745, 0.5042], ["O", "2i", 0.0842, 0.2924, 0.1178], ["O", "2i", 0.1902, 0.8342, 0.1103], ["O", "2i", 0.2572, 0.2486, 0.3271], ["O", "2i", 0.3307, 0.6243, 0.6754], ["O", "2i", 0.319, 0.5506, 0.8875], ["O", "2i", 0.3828, 0.1798, 0.9305], ["S", "2i", 0.4583, 0.9294, 0.1438]], "relaxed_in": "r²SCAN+rVV10", "starting_structure": "a measured one from the Crystallography Open Database"}, "ground_state": {"method": "r²SCAN+rVV10", "program": "our DFT code", "energy_above_hull_meV_per_atom": 162, "magnetic_order": "none"}, "notes_on_the_results": {"notes": ["The remaining notes are on the crystal's structure and ground state.", "Its volume ends 7% smaller than in the measured structure from which it began. The calculation leaves out thermal and zero-point expansion."]}, "run_times": {"this_property": ["Our DFT code, r²SCAN+rVV10 single point with Bader charges (47 atoms, 100 k-points): 42 s on 16 vCPUs (AMD EPYC)."]}}